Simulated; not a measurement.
{"formula": "C10H22Br2N4O2", "space_group": "P-1", "property": "spin–orbit splittings at the band edges", "method": {"name": "r²SCAN with spin–orbit coupling", "program": "dft", "known_error": "In our tests on 11 semiconductors with no atom heavier than tellurium, r²SCAN's split-off energies were typically 5% under the measured ones (in Carrier and Wei, arXiv:cond-mat/0403409), while its gaps are usually too narrow, and its spin splittings have had only one test against measurement (Sakano et al., arXiv:1205.3005)."}, "notes": ["The bands, and so the gap, were made self-consistent with spin–orbit coupling, with no atom moved.", "The crystal has an inversion, which with time reversal keeps every level twofold, so no band's spins are split.", "Coordinates of k are in the reciprocal axes of the conventional cell.", "The remaining notes are on the crystal's structure and ground state.", "In a crystal of molecules, the gap in r²SCAN+rVV10 was typically 35 to 45% narrower than by G₀W₀ in our tests."], "values": {"r²SCAN_gap_without_the_coupling_eV": 4.75, "r²SCAN_gap_with_the_coupling_eV": 4.66, "valence_top_at": "near k = (0.17, −0.42, 0.04)", "conduction_bottom_at": "zone-boundary point k = (0.5, 0, 0)", "valence_spin_splitting_meV": 0, "valence_spin_splitting_coefficient_α_eV_Å": 0, "conduction_spin_splitting_meV": 0, "conduction_spin_splitting_coefficient_α_eV_Å": 0}, "structure": {"cell": {"a": 5.119, "b": 8.01, "c": 9.551, "alpha": 108.41, "beta": 103.66, "gamma": 98.34}, "sites": [["C", "2i", 0.0424, 0.1527, 0.336], ["C", "2i", 0.1655, 0.0221, 0.7005], ["C", "2i", 0.2468, 0.1416, 0.8688], ["C", "2i", 0.3215, 0.7144, 0.788], ["C", "2i", 0.3966, 0.6307, 0.9097], ["H", "2i", 0.0224, 0.8216, 0.8804], ["H", "2i", 0.0685, 0.2466, 0.4521], ["H", "2i", 0.0969, 0.3749, 0.2687], ["H", "2i", 0.0629, 0.0985, 0.6365], ["H", "2i", 0.2436, 0.1279, 0.3298], ["H", "2i", 0.2189, 0.5281, 0.8982], ["H", "2i", 0.3161, 0.6222, 0.6746], ["H", "2i", 0.3452, 0.9982, 0.6614], ["H", "2i", 0.3668, 0.7633, 0.136], ["H", "2i", 0.4727, 0.841, 0.8193], ["H", "2i", 0.4394, 0.4372, 0.113], ["O", "2i", 0.0752, 0.1483, 0.9419], ["N", "2i", 0.0421, 0.7526, 0.7733], ["N", "2i", 0.49, 0.7627, 0.0665], ["Br", "2i", 0.2895, 0.665, 0.3601]], "relaxed_in": "r²SCAN+rVV10", "starting_structure": "a measured one from the Crystallography Open Database"}, "ground_state": {"method": "r²SCAN+rVV10", "program": "dft", "energy_above_hull_meV_per_atom": 116, "magnetic_order": "none"}, "notes_on_the_results": {"notes": ["Without the coupling, neither edge is a threefold level that lies clear of the other bands, so no split-off energy is given."]}, "run_times": {"this_property": ["r²SCAN single point, 2 runs (40 atoms): 6 s (36 k-points) and 13 s (128 k-points) on 16 vCPUs (AMD EPYC).", "r²SCAN single point with band energies, 3 runs (40 atoms, 36 k-points): from 8 s (bands at 15 k-points) to 9 s (bands at 53 k-points) on 16 vCPUs (AMD EPYC), summing to 26 s.", "r²SCAN+SOC single point with band energies (40 atoms, 36 k-points, with a search for the band edges over many further k-points): 15 s on 16 vCPUs (AMD EPYC).", "Together these used 16 vCPU-minutes."]}}